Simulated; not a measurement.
{"material": "amorphous Ga₂₁Se₇₉", "nominal_atomic_percent": {"Ga": 21.0, "Se": 79.0}, "how_its_cells_were_made": "A learned potential (a NEP) cooled 6 melts of about 100 atoms (starting temperature 1200 K) at 0.7 K/ps, under 0.3 GPa, and another, PET-MAD, annealed them. VASP, in r²SCAN+rVV10 without spin, then relaxed each glass's atoms and volume at 0 K. The melts were cooled under a load, which was chosen to bring six trial glasses near their measured densities. So fast a quench leaves more disorder than a real glass has, and the composition may really crystallise or unmix.", "cell": "Number 1 of 6. One cell's values scatter about the glass's.", "atoms_in_the_cell": {"Ga": 22, "Se": 82}, "structure": {"method": "A learned potential's quench, last relaxed in r²SCAN+rVV10 by our DFT code.", "cubic_cell_side_angstrom": 14.31, "positions_angstrom": {"Ga": [[7.66, 2.39, 8.53], [13.97, 6.15, 13.15], [12.14, 12.74, 10.52], [11.03, 2.07, 10.18], [1.94, 6.33, 11.16], [8.46, 13.72, 10.63], [5.96, 3.35, 5.63], [6.46, 8.83, 13.14], [12.91, 4.97, 9.85], [13.97, 12.07, 7.5], [7.46, 8.98, 7.58], [11.24, 4.18, 13.07], [1.19, 12.42, 11.5], [6.23, 4.51, 2.55], [4.96, 1.15, 10.68], [0.13, 9.78, 10.49], [3.82, 3.94, 8.83], [8.6, 9.97, 1.4], [7.87, 2.35, 12.29], [5.31, 7.66, 9.88], [8.26, 7.47, 3.86], [7.93, 5.72, 0.11]], "Se": [[9.61, 10.41, 11.69], [2.84, 7.88, 2.98], [10.2, 1.34, 2.64], [14.09, 14.14, 10.63], [3.02, 13.48, 12.84], [7.69, 7.66, 9.54], [6.7, 0.28, 9.13], [4.67, 9.11, 11.7], [0.72, 10.83, 3.14], [5.55, 0.96, 5.37], [1.59, 4.87, 3.14], [13.97, 6.21, 3.17], [4.8, 13.16, 11.37], [5.42, 10.15, 7.31], [1.96, 11.38, 7.52], [4.49, 1.28, 2.47], [0.2, 10.62, 12.72], [5.38, 11.94, 1.0], [13.27, 0.56, 5.38], [0.24, 14.11, 0.29], [0.97, 7.81, 9.3], [5.29, 7.95, 0.88], [8.35, 7.42, 12.86], [5.45, 5.63, 0.39], [2.12, 8.33, 5.05], [14.2, 7.33, 5.2], [2.48, 11.63, 4.45], [4.17, 8.21, 7.86], [0.38, 4.48, 11.37], [7.94, 12.23, 6.57], [6.13, 4.13, 7.9], [11.71, 8.81, 2.5], [12.64, 10.78, 9.13], [6.66, 11.86, 4.64], [0.91, 1.99, 1.13], [7.43, 6.86, 6.05], [8.0, 11.4, 10.25], [7.29, 11.04, 13.93], [10.96, 5.97, 5.35], [4.18, 5.58, 10.65], [8.97, 1.65, 6.66], [9.02, 3.63, 14.05], [12.96, 13.29, 1.75], [11.45, 13.3, 5.27], [9.29, 10.32, 6.8], [12.06, 2.11, 12.29], [3.07, 1.79, 9.39], [2.56, 5.18, 7.22], [3.33, 0.49, 6.06], [3.35, 11.49, 0.03], [11.1, 11.96, 12.56], [11.9, 2.96, 3.06], [10.49, 14.14, 9.3], [1.38, 2.91, 4.44], [2.25, 14.05, 4.13], [1.67, 9.48, 1.49], [8.44, 0.14, 12.85], [12.4, 7.69, 12.05], [4.84, 5.0, 4.34], [1.8, 7.14, 13.4], [5.57, 2.81, 12.26], [2.25, 10.96, 9.85], [6.47, 2.28, 1.69], [12.61, 5.08, 0.47], [11.06, 5.91, 11.23], [6.75, 9.07, 2.86], [7.93, 12.96, 2.95], [0.85, 3.72, 6.58], [8.53, 5.48, 2.53], [10.19, 8.3, 0.73], [12.04, 2.65, 5.36], [12.14, 3.26, 8.45], [3.14, 2.17, 0.62], [8.93, 3.36, 10.32], [9.75, 11.48, 2.82], [13.88, 0.16, 7.82], [10.58, 8.29, 4.51], [13.36, 6.81, 8.4], [12.92, 11.49, 5.38], [8.31, 3.09, 4.95], [11.05, 0.13, 0.87], [9.57, 6.44, 7.15]]}}, "density": {"method": "The volume that VASP's r²SCAN+rVV10 gave after the learned potential's quench.", "known_error": "It was about 4% under the measured density in 32 chalcogenide glasses and films.", "g_per_cm3": 4.54}, "thermal_conductivity": {"method": "Calculated by the harmonic theory of Allen and Feldman, in r²SCAN+rVV10 without spin, by our plane-wave PAW DFT code. That relaxed the cell's atoms again at its volume, to 0.003 eV/Å, and found its force constants by perturbation theory, at 420 eV and Γ. They were interpolated to 4×4×4 wavevectors. The long-ranged forces of the Born charges are left out in this cell, where the filled and empty levels at that k-point, which may be a defect's, lie within 0.5 eV, and the levels there are smeared by 0.05 eV. A mode's diffusivity sums its couplings to the others by the heat flux, and we gave that sum's delta function a Gaussian's standard deviation of 0.37 meV, which is four spacings of the lower half of the modes. The modes have Bose–Einstein statistics, and the structure is frozen at every temperature. Anharmonicity, the long free paths of sound waves, any electrons' heat and a film's interfaces are left out.", "known_error": "It usually reads low, and it failed its check on changes. For about 35 chalcogenide glasses and films at room temperature, it gave a median of about 0.75 of the measured value, and 0.6 to 1.15 for eight in ten. Most bulk selenides read about 0.7, as did Ge₂Sb₂Te₅, the best-measured film, while one laboratory's films and two Te-rich glasses mostly read high. It followed the changes among bulk Ge–Ga–Se glasses, but among like tellurides it did worse than assuming none. Other temperatures are unchecked, and many such glasses soften or crystallise below 600 K.", "at_300_k_w_per_m_k": 0.145, "along_x_y_and_z_at_300_k_w_per_m_k": [0.139, 0.149, 0.148], "by_temperature_w_per_m_k": {"100 K": 0.132, "150 K": 0.14, "200 K": 0.143, "250 K": 0.144, "300 K": 0.145, "400 K": 0.146, "500 K": 0.147, "600 K": 0.147}}, "run_times": ["r²SCAN+rVV10 relaxation, perturbation theory and Allen–Feldman sums in our DFT code (104 atoms): 4,096 s on 16 vCPUs (AMD EPYC)."]}